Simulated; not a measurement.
{"series": "Capture at the (+3/+2) level of Hf_In in bixbyite In₂O₃, alone and with a neighbouring defect", "what_changes": "the neighbour", "about": "These values are gathered from the members' own records, and the series may have further members that aren't given here. A pair of members is compared in the methods that have both. The methods disagree on it if two put it in opposite orders, each by more than any stated margin, and it's otherwise too close to tell if one is within that margin. Signs are counted likewise. A percentage is null where the mean size is within the margin. Agreement between methods doesn't show that they're right.", "quantities": [{"quantity": "the level above the valence band, in eV", "methods_and_checks": ["DFT, in supercells of 120 to 224 sites, with the screened hybrid HSE06, r²SCAN with 1/ε∞ of exact exchange (DD-r²SCAN), the middle-range hybrid HISS and plain r²SCAN. Each has its own band edges and its own curves, along the line between the two charges' minima. A small v is a vacancy. HSE06's levels passed their lab check, missing 55 measured ones, mostly in Si, Ge and GaN, by 0.13 eV on average (10% of the gap), while HISS's and r²SCAN's failed it. HSE06's differences within a host missed by 0.14 eV, nearly their own mean size, its only three in oxides were about 0.4 eV too shallow, and no gate oxide or silicon nitride was checked."], "members": [{"member": "Hf_In–v_O", "note": "It lies on site 2 of In's 2 kinds (6 O at a mean 2.19 Å in the crystal). Its own record has further notes.", "HSE06": 2.32, "DD-r²SCAN": 2.83, "HISS": 2.99, "r²SCAN": 1.49}, {"member": "C_O–Hf_In", "note": "It lies on site 2 of In's 2 kinds (6 O at a mean 2.19 Å in the crystal). +3 is never the stable charge. Its own record has further notes. In C_O–Hf_In(+3), C has left its site. In C_O–Hf_In(+2), C has left its site.", "HSE06": 1.9, "DD-r²SCAN": 2.3, "HISS": 2.43, "r²SCAN": 1.07}, {"member": "Hf_In–N_O", "note": "It lies on site 2 of In's 2 kinds (6 O at a mean 2.19 Å in the crystal). Its own record has further notes.", "HSE06": 0.89, "DD-r²SCAN": 1.4, "HISS": 1.45}, {"member": "Hf_In–Mo_In", "note": "It lies on site 2 of In's 2 kinds (6 O at a mean 2.19 Å in the crystal) and site 2 of In's 2 kinds (6 O at a mean 2.19 Å in the crystal). Its own record has further notes.", "HSE06": 1.98, "DD-r²SCAN": 2.27, "HISS": 2.23, "r²SCAN": 1.37}]}, {"quantity": "the mean of the two charges' relaxation energies, in eV", "methods_and_checks": ["DFT, in supercells of 120 to 224 sites, with the screened hybrid HSE06, r²SCAN with 1/ε∞ of exact exchange (DD-r²SCAN), the middle-range hybrid HISS and plain r²SCAN. Each has its own band edges and its own curves, along the line between the two charges' minima. A small v is a vacancy. These missed their lab check: 20 in HSE06, mostly in GaN, were too large by 0.17 eV on average (53% of their mean), as an offset and not a factor, though changes within a host were good to 28%."], "members": [{"member": "Hf_In–v_O", "note": "It lies on site 2 of In's 2 kinds (6 O at a mean 2.19 Å in the crystal). Its own record has further notes. HSE06's, DD-r²SCAN's, HISS's and r²SCAN's rest on an extended curve."}, {"member": "C_O–Hf_In", "note": "It lies on site 2 of In's 2 kinds (6 O at a mean 2.19 Å in the crystal). +3 is never the stable charge. Its own record has further notes. In C_O–Hf_In(+3), C has left its site. In C_O–Hf_In(+2), C has left its site. HSE06's, DD-r²SCAN's and r²SCAN's rest on an extended curve.", "HSE06": 1.16, "DD-r²SCAN": 1.24, "HISS": 1.3, "r²SCAN": 1.03}, {"member": "Hf_In–N_O", "note": "It lies on site 2 of In's 2 kinds (6 O at a mean 2.19 Å in the crystal). Its own record has further notes. r²SCAN's rests on an extended curve.", "HSE06": 1.23, "DD-r²SCAN": 1.32, "HISS": 1.41}, {"member": "Hf_In–Mo_In", "note": "It lies on site 2 of In's 2 kinds (6 O at a mean 2.19 Å in the crystal) and site 2 of In's 2 kinds (6 O at a mean 2.19 Å in the crystal). Its own record has further notes. HSE06's and r²SCAN's rest on an extended curve.", "HSE06": 1.02, "DD-r²SCAN": 1.09, "HISS": 1.18, "r²SCAN": 0.8}]}, {"quantity": "the classical barrier to capturing an electron, in eV, where the level is in the gap and the curves give one under 2.5", "methods_and_checks": ["DFT, in supercells of 120 to 224 sites, with the screened hybrid HSE06, r²SCAN with 1/ε∞ of exact exchange (DD-r²SCAN), the middle-range hybrid HISS and plain r²SCAN. Each has its own band edges and its own curves, along the line between the two charges' minima. A small v is a vacancy. These missed their lab check: half of 16 in HSE06 were 0.12 to 2.3 eV where the measured activation energy is under 0.09, so a high one doesn't show that the real capture is slow."], "members": [{"member": "Hf_In–v_O", "note": "It lies on site 2 of In's 2 kinds (6 O at a mean 2.19 Å in the crystal). Its own record has further notes. HSE06's, DD-r²SCAN's, HISS's and r²SCAN's rest on an extended curve.", "HSE06": 0.03, "DD-r²SCAN": 0.0, "HISS": 0.03, "r²SCAN": 0.04}, {"member": "C_O–Hf_In", "note": "It lies on site 2 of In's 2 kinds (6 O at a mean 2.19 Å in the crystal). +3 is never the stable charge. Its own record has further notes. In C_O–Hf_In(+3), C has left its site. In C_O–Hf_In(+2), C has left its site. HSE06's, DD-r²SCAN's and r²SCAN's rest on an extended curve.", "HSE06": 0.05, "DD-r²SCAN": 0.0, "HISS": 0.0, "r²SCAN": 0.05}, {"member": "Hf_In–N_O", "note": "It lies on site 2 of In's 2 kinds (6 O at a mean 2.19 Å in the crystal). Its own record has further notes. r²SCAN's rests on an extended curve.", "HSE06": 0.03, "HISS": 0.07, "r²SCAN": 0.04}, {"member": "Hf_In–Mo_In", "note": "It lies on site 2 of In's 2 kinds (6 O at a mean 2.19 Å in the crystal) and site 2 of In's 2 kinds (6 O at a mean 2.19 Å in the crystal). Its own record has further notes. HSE06's, DD-r²SCAN's, HISS's and r²SCAN's rest on an extended curve.", "HSE06": 0.04, "DD-r²SCAN": 0.0, "HISS": 0.0, "r²SCAN": 0.07}]}, {"quantity": "the classical barrier to capturing a hole, in eV, where the level is in the gap and the curves give one under 2.5", "methods_and_checks": ["DFT, in supercells of 120 to 224 sites, with the screened hybrid HSE06, r²SCAN with 1/ε∞ of exact exchange (DD-r²SCAN), the middle-range hybrid HISS and plain r²SCAN. Each has its own band edges and its own curves, along the line between the two charges' minima. A small v is a vacancy. These missed their lab check: half of 16 in HSE06 were 0.12 to 2.3 eV where the measured activation energy is under 0.09, so a high one doesn't show that the real capture is slow."], "members": [{"member": "Hf_In–v_O", "note": "It lies on site 2 of In's 2 kinds (6 O at a mean 2.19 Å in the crystal). Its own record has further notes."}, {"member": "C_O–Hf_In", "note": "It lies on site 2 of In's 2 kinds (6 O at a mean 2.19 Å in the crystal). +3 is never the stable charge. Its own record has further notes. In C_O–Hf_In(+3), C has left its site. In C_O–Hf_In(+2), C has left its site.", "r²SCAN": 0.0}, {"member": "Hf_In–N_O", "note": "It lies on site 2 of In's 2 kinds (6 O at a mean 2.19 Å in the crystal). Its own record has further notes.", "HSE06": 0.02, "DD-r²SCAN": 0.01, "HISS": 0.0}, {"member": "Hf_In–Mo_In", "note": "It lies on site 2 of In's 2 kinds (6 O at a mean 2.19 Å in the crystal) and site 2 of In's 2 kinds (6 O at a mean 2.19 Å in the crystal). Its own record has further notes. HSE06's, DD-r²SCAN's, HISS's and r²SCAN's rest on an extended curve.", "r²SCAN": 0.08}]}]}